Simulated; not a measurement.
{"property": "core-level binding energies and their shifts (XPS)", "surface": "bare AlN(10-10)", "species": "SiH2Cl2 (dichlorosilane), adsorbed whole. 2 of its Cl are each bonded to 1 Al of the surface.", "structure_from": "r²SCAN+rVV10 in our DFT code relaxed it, after a search with a learned potential. It's a structure in which the adsorbate stays whole, but not the lowest. In that functional it lies at -0.90 eV from the clean slab and the free adsorbate.", "series": ["Core levels after adsorption of the chlorosilanes on bare AlN(10-10), changing the number of Cl", "Core levels after adsorption of the disubstituted silanes, SiH2X2, on bare AlN(10-10), changing the group X", "Core levels after adsorption of SiH2Cl2 on the bare nonpolar faces of hexagonal semiconductors, changing the compound", "Core levels after adsorption of SiH2Cl2 on AlN(10-10), changing how the surface is ended"], "slab": "The slab was cut from the bulk crystal, with 4 bilayers and a bare, relaxed back. The lowest 2 are held. Here its cell has 48 Al, 48 N, Si, 2 H and 2 Cl in all, on 0.93 nm², which makes 1.08 of the added species per nm².", "definition": "A binding energy is the energy that takes one electron out of that atom's core shell, with the other electrons relaxed and the nuclei held, as in the main line of an X-ray photoelectron spectrum (XPS). It counts from the clean face's vacuum level, with the substrate's own lines held where they are on the clean face, as spectra are aligned in practice. A measured spectrum counts from the sample's Fermi level, and so lies several eV lower, so it's the distances between the lines here, the substrate's included, that compare with one. A shift is this line less the other, so that a positive one is a higher binding energy. Its initial-state part is the change in the depth of the shell's Kohn–Sham level without a hole, and its final-state part is the rest, which is negative where the hole is better screened. Satellites, multiplets and vibrations are left out.", "method": "Plane-wave PAW DFT in VASP 6.6.1, in r²SCAN, HSE06 and PBEsol, all on that one structure, with a cutoff of 450 eV, real-space projectors, Gaussian smearing of 0.05 eV, the Γ point, and the Coulomb kernel cut off across the vacuum. The PAW files are Al_GW, N_GW, Si_GW, H and Cl_GW. Each energy is the difference of two self-consistent total energies, with and without the hole (ΔSCF). The hole is spherical and has no spin, and the rest of the core is frozen. The runs have no spin. The electron leaves the slab. Our own classical correction turns the thin slab, with a hole in every cell, into a thick solid with one hole. It treats the hole as a charge in a layered dielectric (after Komsa and Pasquarello, Phys. Rev. Lett. 110, 095505, 2013), whose permittivity is the slab's own answer to a field in r²SCAN. With a hole the bands' fillings are held, with few or no empty bands, so VASP's warnings of too few bands and of their order are expected. The energy is minimised until a step gains under 3 meV, or for at most 16 steps (twice, if those still gain over 30), in PBEsol from the ground state's orbitals, and then in each other functional from the last one's. That aims at the state which grows out of the ground state, though where the hole pulls an empty level down, electrons can drift into it. Charges are Bader's, from critic2, and count the hole's own. They're only a rough guide to a shift, since a hole makes its atom's basin swell, and the border between two atoms of one element moves easily. So a species' gain of Bader electrons overstates what the hole draws from the slab, most of all where its atom is bonded to the surface. A bond here is a distance within about 0.4 Å of the sum of two covalent radii.", "scale": "The calculation gives only differences, so each functional is made to match one measured line of each element, which no shift depends on: Si 2p3/2 at 107.1 eV in SiH4 gas (our estimate from the 107.3 eV that Ozaki et al., 2016 give for Si 2p, which we take for the doublet's centre); Cl 2p3/2 at 207.39 eV in HCl gas (as given by Beach, 1985); Al 2p3/2 at 72.7 eV from the Fermi level in aluminium (as given by Preobrajenski et al., 2021), with HSE06 made to match r²SCAN on AlCl3 gas instead; N 1s at 405.52 eV in NH3 gas (as given by Jana and Herbert, 2023). ", "known_errors": "Our lab check was on OH, water and small molecules on oxides, half of them on TiO₂. r²SCAN missed 14 measured shifts between two lines of one element in one sample by 0.30 eV on average, or 11% of their mean size (HSE06 by 0.31 eV and PBEsol by 0.29 eV), and by 1.1 at most, and had the right sign in 14 of the 14 of 0.2 eV or more. It missed 4 distances between lines of unlike elements by 0.34 eV on average, or 0.16% (HSE06 by 0.26 eV and PBEsol by 0.53 eV), and by 0.5 at most. That met our own marks. It had no case like this one, with such a species on this sort of substrate, so these values' errors may be larger. The scale of Al is set in a metallic crystal, and carries over to other materials less well. On such scales r²SCAN's binding energies of gases were off from measurements by -0.1 to +0.1 eV for Sn, -1.2 to -0.3 eV for Ti, -1.1 to -0.3 eV for Cr, +0.3 to +0.4 eV for Fe and +0.2 to +0.9 eV for Co (at most 0.3%), and no other element was tested. A distance between such a line and another element's has that error too, and shifts between like compounds should be surer. On the molecules by which we chose the PAW files, r²SCAN's shifts differed on average from those of all-electron PySCF, whose whole core relaxes, by 0.18 eV for Si (7%; 6 molecules; 0.11 eV in the final-state part alone), 0.09 eV for Cl (3%; 7 molecules; 0.03 eV in the final-state part alone), 0.15 eV for Al (6%; 6 molecules; 0.09 eV in the final-state part alone) and 0.04 eV for N (1%; 8 molecules; 0.02 eV in the final-state part alone). In tests on a few insulators and semiconductors, a line moved by 0.03 eV on average and 0.16 at most with the holes twice as far apart, at the same coverage (21 holes, in PBEsol); by 0.03 eV on average and 0.10 at most with a thicker slab (9 holes, in PBEsol); by 0.01 eV on average and 0.08 at most with a finer k-mesh (15 holes, in PBEsol); by 0.03 eV on average and 0.13 at most with a cutoff of 600 eV and exact projectors (9 holes, in r²SCAN). Between our thin slabs of one compound, the distance of the substrate's own lines from each other varies by up to about 0.4 eV (0.7 in SrTiO₃). No shift of a surface species from a free molecule was checked against measurements, and such a one also has the error of the face's vacuum level. The lines are for this coverage, and include the field of the species in the other cells. In three PBEsol tests outside metals, a quarter of the coverage moved a line by 0.14 to 0.37 eV, or 14 to 27% of the species' change to the vacuum level. A line also depends on its structure: bonds 0.02 Å shorter moved one molecule's Hf 4f by 0.22 eV.", "substrate": {"about": "Its own lines are of a hole on one atom near the clean slab's middle, which is only 4 Å under its outermost atoms, moved by their initial-state shifts to the mean of that element's atoms there.", "binding_energy_eV": {"Al 2p3/2": {"r²SCAN": 77.53, "HSE06": 77.4, "PBEsol": 77.48}, "N 1s": {"r²SCAN": 401.11, "HSE06": 401.12, "PBEsol": 401.35}}, "electronic_permittivity_in_the_slab's_middle_in_r²SCAN": 4.4, "change_of_the_vacuum_level_from_the_clean_face's_in_r²SCAN_eV": -1.01}, "lines": [{"line": "Si 2p3/2", "atom": "Si1", "which_is": "Si in SiH2Cl2, bonded to 2 H and 2 Cl", "atoms_like_it_with_itself": 1, "bond_lengths_ang": {"H": [1.46, 1.47], "Cl": [2.08, 2.08]}, "height_over_the_clean_face's_outermost_heavy_atom_ang": 2.9, "doubt": "Its energy was slow to settle, probably as electrons drifted into a level that the hole pulls down. So every functional's value may include some or all of that transfer, and a measured line may be split, or lie higher. ", "binding_energy_eV": {"r²SCAN": 108.45, "HSE06": 108.57, "PBEsol": 108.19}, "shifts": [{"from": "free SiH2Cl2's Si bonded to 2 H and 2 Cl", "eV": {"r²SCAN": -0.4, "HSE06": -0.32, "PBEsol": -0.54}, "initial-state_part_in_r²SCAN_eV": 1.23, "final-state_part_in_r²SCAN_eV": -1.63}], "in_r²SCAN": {"bader_charge_without_and_with_the_hole_e": [2.71, 1.8], "species'_gain_of_bader_electrons_with_the_hole": 0.31, "correction_for_the_hole's_images_already_included_eV": 3.76}}, {"line": "Cl 2p3/2", "atom": "Cl2", "which_is": "Cl in SiH2Cl2, bonded to Si, and to Al of the surface", "atoms_like_it_with_itself": 2, "bond_lengths_ang": {"Si": [2.08], "surface Al": [2.6]}, "height_over_the_clean_face's_outermost_heavy_atom_ang": 2.4, "binding_energy_eV": {"r²SCAN": 206.5, "HSE06": 206.47, "PBEsol": 206.37}, "shifts": [{"from": "free SiH2Cl2's Cl bonded to Si", "eV": {"r²SCAN": 0.05, "HSE06": 0.04, "PBEsol": -0.09}, "initial-state_part_in_r²SCAN_eV": 1.62, "final-state_part_in_r²SCAN_eV": -1.57}], "in_r²SCAN": {"bader_charge_without_and_with_the_hole_e": [-0.79, -0.06], "species'_gain_of_bader_electrons_with_the_hole": 0.16, "correction_for_the_hole's_images_already_included_eV": 3.76}}, {"line": "Al 2p3/2", "atom": "Al3", "which_is": "surface Al bonded to 3 N, and to Cl of the species", "atoms_like_it_with_itself": 2, "bond_lengths_ang": {"N": [1.77, 1.85, 1.85], "species Cl": [2.6]}, "height_over_the_clean_face's_outermost_heavy_atom_ang": -0.1, "binding_energy_eV": {"r²SCAN": 78.28, "HSE06": 78.2, "PBEsol": 78.17}, "shifts": [{"from": "the substrate's own line", "eV": {"r²SCAN": 0.74, "HSE06": 0.8, "PBEsol": 0.69}, "initial-state_part_in_r²SCAN_eV": 0.62, "final-state_part_in_r²SCAN_eV": 0.12}], "in_r²SCAN": {"bader_charge_without_and_with_the_hole_e": [2.37, 2.57], "correction_for_the_hole's_images_already_included_eV": 3.36}}], "agreement_of_the_functionals": {"shifts_whose_sign_they_agree_on": 2, "shifts_whose_sign_they_disagree_on": 0, "other_shifts_within_0.1_eV_of_zero_in_one_or_more": 1, "their_mean_span": "0.16 eV, or 40% of the shifts' mean size"}, "clean_face's_top_atoms'_binding_energies_in_r²SCAN_eV": ["Al bonded to 3 N, 0.2 Å deep: 78.31", "Al bonded to 4 N, 0.8 Å deep: 77.14"], "structure": {"about": "In Å, with z along the outward normal. The atoms with lines are numbered, and the rest of the species and the slab's nearest atoms follow.", "cell_ang": [[10.556, 0.0, 0.0], [-4.685, 8.773, 0.0], [0.0, 0.0, 24.0]], "atoms": ["Si1 0.00 0.00 0.00", "Cl2 0.93 1.78 -0.51", "Al3 -2.21 0.85 -3.02", "H 0.60 -1.12 -0.71", "H 0.01 -0.03 1.47", "Cl -2.00 0.22 -0.51", "N -3.05 2.41 -2.91", "N -0.50 0.93 -3.71", "N -3.22 -0.53 -3.73", "Al 0.52 2.31 -3.02", "N 2.04 -0.55 -2.89", "N -0.68 -2.00 -2.89", "Al -1.94 3.64 -3.67", "Al -4.68 2.18 -3.67", "Al -0.79 1.48 -5.55", "Al -3.52 0.02 -5.57", "Al 0.40 -0.75 -3.68", "Al -4.95 -0.61 -3.11", "Al -2.34 -2.20 -3.65", "N -0.31 3.87 -2.91", "N -1.68 3.14 -5.54", "N -4.42 1.68 -5.54", "Al 2.88 -2.09 -3.12", "Al 0.14 -3.55 -3.12", "N -1.87 0.22 -6.43", "N 2.23 2.39 -3.73", "N -5.78 0.93 -2.89"]}, "run_times": ["the ground state of a slab in VASP, in PBEsol and then r²SCAN and then HSE06, with its answer to a field (101 atoms): 495 s on 16 vCPUs (Intel Xeon).", "a core hole of a slab in VASP, in PBEsol and then r²SCAN and then HSE06, 3 runs (101 atoms): 412 to 421 s each on 16 vCPUs (AMD EPYC, Intel Xeon)."]}